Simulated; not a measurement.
{"formula": "BaCl2", "space_group": "Pnma", "property": "relaxed structure and formation energy", "method": {"name": "r²SCAN+rVV10", "program": "dft", "known_error": "On compounds with a large volume per atom in our tests, it missed measured formation enthalpies by 0.06 eV per atom and volumes by 1.7% on average. Its competing phases and elements may have used one too. Put on one zero, their energies agreed within 0.13 meV per atom in nine of ten, but about one magnetic run in fifty ended in another state."}, "notes": ["A learned potential took the relaxation's first steps, and DFT finished it. No distortion of lower symmetry was looked for, except any that an order of spins or orbitals brings, so the crystal may be unstable against one.", "The hull is built from a list of measured and predicted phases of these elements, in the same method. Most of those were relaxed by a learned potential and then loosely by DFT, which in a few left the potential's cell as it was.", "A label such as Cl1 counts that element's sites, in the structure's order.", "The formation energy is relative to bcc Ba and Cl₂ molecules.", "The gap of a halide in r²SCAN+rVV10 is typically 25 to 35% too narrow, by our tests."], "structure": {"cell": {"a": 7.823, "b": 4.704, "c": 9.423}, "sites": [["Ba", "4c", 0.2486, 0.25, 0.1195], ["Cl", "4c", 0.0306, 0.25, 0.8284], ["Cl", "4c", 0.1435, 0.25, 0.4315]], "relaxed_in": "r²SCAN+rVV10", "before_relaxation": {"source": "a measured one from the Crystallography Open Database", "space_group": "Pnma", "cell": {"a": 7.878, "b": 4.731, "c": 9.415}, "sites": [["Ba", "4c", 0.2496, 0.25, 0.118], ["Cl", "4c", 0.027, 0.25, 0.829], ["Cl", "4c", 0.144, 0.25, 0.431]]}}, "values": {"formation_energy_eV_per_atom": -3.03, "energy_above_hull_meV_per_atom": 0, "cohesive_energy_eV_per_atom": 4.65, "band_gap_eV": 5.44, "gap_is_direct": true, "least_direct_gap_eV": 5.44, "density_g_per_cm3": 3.99, "volume_Å3_per_atom": 28.89, "magnetic_order": "none", "dimensions_of_bonding": 3, "is_polar": false, "nearest_neighbours_Å": {"Ba–Cl": 3.05}, "neighbours": {"Ba": "9 Cl at 3.05 to 3.52 Å", "Cl1": "5 Ba (1 at 3.23, 2 at 3.25 and 2 at 3.52 Å)", "Cl2": "4 Ba (1 at 3.05, 2 at 3.06 and 1 at 3.13 Å)"}, "lowest_mixture_of_other_formulas": [{"formula": "Cl2", "space_group": "Cmce", "share_of_atoms": 0.667, "formation_energy_eV_per_atom": -0.207, "structure_is_from": "the Materials Project"}, {"formula": "Ba", "share_of_atoms": 0.333}], "energy_above_that_mixture_meV_per_atom": -2892}, "measured": ["Measured at an unlisted temperature: a = 7.878 Å, b = 4.731 Å and c = 9.415 Å (Beitraege zur Mineralogie und Petrographie 9, 111, 1963; COD 1528836). The relaxed volume is 1.2% smaller. In the measured cell, the relaxed fractional coordinates put every atom within 0.03 Å of its measured place.", "The measured enthalpy of formation is −2.966 ± 0.043 eV per atom, at 298 K, taken here to be of the form with space group Pnma (quoted by Vasiliu et al., The Journal of Physical Chemistry A, 2018).", "The measured heat capacity is 25.03 J/(K·mol of atoms), at 298.15 K (quoted by the CRC Handbook of Chemistry and Physics, 2000).", "The measured standard entropy is 41.23 J/(K·mol of atoms), at 298.15 K (quoted by the CRC Handbook of Chemistry and Physics, 2000).", "A measured enthalpy of formation is usually for about 298 K, and from the elements in their standard states. It includes zero-point motion and the heat that the compound and its elements take up from 0 K, which a calculated formation energy leaves out.", "Measured: cohesive energy 1282 kJ/mol, or 4.429 eV per atom (298 K, enthalpy of atomisation at 298.15 K).", "Measured: cohesive energy 312 kcal/mol.", "Measured: cohesive energy 4.42 eV per atom (heats of formation).", "Measured: density 3.86 g/cm³ (α).", "Measured: density 3.92 g/cm³.", "Measured: density 3.856 g/cm³ (α).", "Measured: formation enthalpy -860.1 kJ/mol (298.15 K).", "Measured: formation enthalpy -859.8 kJ/mol (C23, 298 K).", "Measured: formation enthalpy -858.6 kJ/mol.", "Measured: volume 29.24 Å³/atom (diffraction)."], "notes_on_the_results": {"notes": ["Through its 9 Cl, Ba shares faces with 4 Ba, edges with 8 Ba, and corners with 4 Ba.", "Another structure of this formula, one from the Materials Project in space group P-62m, lies 2 meV per atom above the crystal, which counts as a tie, and has nearly the same volume.", "The relaxed crystal is itself among the listed phases, one from the Materials Project, and the Materials Project or the COD lists a sample in its space group.", "No moments survive from a start with parallel spins.", "The band gap is direct, at Γ."]}, "run_times": {"relaxation_and_ground_state": ["r²SCAN+rVV10 single point, 2 runs (12 atoms): 11 s (45 k-points, spin-polarised) and 15 s (108 k-points) on 4 vCPUs (AMD EPYC).", "r²SCAN+rVV10 relaxation (12 atoms, 45 k-points, 4 steps): 11 s on 16 vCPUs (AMD EPYC).", "r²SCAN+rVV10 single point with band energies (12 atoms, 45 k-points, bands at 67 k-points): 8 s on 16 vCPUs (AMD EPYC).", "r²SCAN+rVV10 single point with band energies (12 atoms, 45 k-points, bands at 14 k-points): 10 s on 4 vCPUs (AMD EPYC).", "Together these used 7.5 vCPU-minutes."]}}